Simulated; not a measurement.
{"formula": "Co3PtSe8", "space_group": "C2/m", "property": "Bader charges", "method": {"name": "r²SCAN+rVV10, with Bader's analysis of the density", "program": "our DFT code", "known_error": "In our tests on over 100 crystals, our DFT code's and VASP's mean charges of an element differed by 0.01 e in the median, and by about 0.3 e at most, in perchlorates, where our DFT code's match a calculation with all the electrons."}, "notes": ["Sites are numbered by element in the order of the structure's list, and are given only where an element's atoms differ by 0.05 e or more.", "A Bader charge is not an oxidation state: in a salt it's usually smaller, and in an alloy it also counts how the atoms share the space.", "Our own script averages the atoms' charges, and gives any maximum of the density on a bond between two like atoms of a non-metal or metalloid to those atoms.", "Electrons between the atoms, as in an electride, count as an atom's unless the density has a maximum there.", "The values leave out spin–orbit coupling."], "values": {"mean_charges_e": {"Co": 0.54, "Pt": 0.12, "Se": -0.22}, "charges_of_unlike_sites_e": {"Se1": -0.28, "Se2": -0.19, "Se3": -0.2}, "mean_basin_volumes_Å3": {"Co": 10.3, "Pt": 17.4, "Se": 21.5}}, "structure": {"cell": {"a": 10.081, "b": 7.115, "c": 7.927, "beta": 129.09}, "sites": [["Co", "2a", 0, 0, 0], ["Co", "4f", 0.25, 0.25, 0.5], ["Pt", "2b", 0, 0.5, 0], ["Se", "4i", 0.048, 0, 0.3361], ["Se", "4i", 0.4479, 0, 0.6493], ["Se", "8j", 0.2105, 0.2387, 0.1722]], "relaxed_in": "r²SCAN+rVV10", "starting_structure": "a calculated one from the Alexandria database"}, "ground_state": {"method": "r²SCAN+rVV10", "program": "our DFT code", "energy_above_hull_meV_per_atom": 49, "magnetic_order": "none"}, "run_times": {"this_property": ["Our DFT code, r²SCAN+rVV10 single point with Bader charges (12 atoms, 384 k-points): 16 s on 16 vCPUs (AMD EPYC)."]}}